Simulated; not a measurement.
{"formula": "Sc3MgGa2", "space_group": "P4/mmm", "property": "electric field gradients and quadrupole couplings", "method": {"name": "r²SCAN", "program": "dft", "known_error": "In our tests on 74 crystals, 83 quadrupole couplings of various elements lay typically 10% from the measured ones, and within 25% four times in five, though small ones can be far off."}, "notes": ["The gradients are for atoms at rest. Vzz is the tensor's principal value of largest size. A coupling is the size of eQVzz/h, for the isotope's tabulated quadrupole moment Q (Stone, IAEA, INDC(NDS)-0833, 2021). A site's number counts its element's sites in the structure's order."], "caution": "Some of these results are doubtful; see the notes after them.", "values": {"sites": {"Sc1": {"Vzz_1e21_V_per_m2": -0.5, "asymmetry": 0.0, "isotope": "45Sc", "quadrupole_coupling_size_MHz": 2.68, "highest_NQR_line_MHz": 0.574}, "Sc2": {"Vzz_1e21_V_per_m2": 0.16, "asymmetry": 0.0, "isotope": "45Sc", "quadrupole_coupling_size_MHz": 0.84, "highest_NQR_line_MHz": 0.18}, "Mg": {"Vzz_1e21_V_per_m2": 1.18, "asymmetry": 0.0, "isotope": "25Mg", "quadrupole_coupling_size_MHz": 5.69, "highest_NQR_line_MHz": 1.71}, "Ga": {"Vzz_1e21_V_per_m2": -1.46, "asymmetry": 0.0, "Vzz_axis": "along c", "isotope": "69Ga", "quadrupole_coupling_size_MHz": 6.03, "highest_NQR_line_MHz": 3.02}}}, "structure": {"cell": {"a": 3.424, "c": 10.213}, "sites": [["Sc", "1a", 0, 0, 0], ["Sc", "2g", 0, 0, 0.3163], ["Mg", "1d", 0.5, 0.5, 0.5], ["Ga", "2h", 0.5, 0.5, 0.1633]], "relaxed_in": "r²SCAN", "starting_structure": "a calculated one from the Alexandria database"}, "ground_state": {"method": "r²SCAN", "program": "dft", "energy_above_hull_meV_per_atom": 84, "magnetic_order": "none"}, "notes_on_the_results": {"notes": ["By Löwdin's projections, Ga's p orbital along the axis of Vzz holds 0.96 electrons, and the two across it 0.85 each on average. These counts move charge from anions to cations, so they compare only between sites with like neighbours, and to about 0.03 electron. In our tests an imbalance of under 0.2 electron followed the gradient poorly.", "At Sc1, Sc2 and Mg, a coarser mesh of k-points may change the gradient by up to a quarter, or by 0.04 × 10²¹ V/m² where it is small."]}, "run_times": {"this_property": ["r²SCAN single point with electric field gradients (6 atoms, 3,240 k-points): 6 s on 16 vCPUs (AMD EPYC).", "r²SCAN single point with electric field gradients (6 atoms, 1,568 k-points): 27 s on 4 vCPUs (Intel Xeon).", "r²SCAN single point (6 atoms, 726 k-points, spin-polarised): 1.8 min on 4 vCPUs (Intel Xeon).", "Together these used 11 vCPU-minutes."]}}